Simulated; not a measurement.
{"formula": "MgNb2O6", "space_group": "C2/m", "property": "elastic stiffness", "method": {"name": "r²SCAN, from the stresses under strains of about 1% with the atoms relaxed, at 0 K", "program": "dft", "known_error": "In our tests of r²SCAN on semiconductors and insulators without moments, the bulk modulus was typically 6% from the measured one (167 crystals), and the shear modulus 4%, mostly too high (57)."}, "notes": ["The constants are the independent ones, in Voigt's notation, with x along a and y in the plane of a and b.", "The first three moduli are a polycrystal's, as Hill's means of Reuss's and Voigt's bounds, and they give the sound speeds and the Debye temperature. The hydrostatic bulk modulus is a single crystal's, in the limit of zero pressure. The minimum conductivity is Cahill's estimate of what vibrations alone would carry in the same solid fully disordered, at high temperature, and isn't the crystal's.", "An elastically stable crystal can still have unstable vibrations.", "The remaining notes are on the crystal's structure and ground state.", "In a wide-gap oxide of Ti, V, Nb, Ta, Mo or W, the gap in r²SCAN is typically 0 to 15% below the measured edge of absorption, by our tests."], "values": {"bulk_modulus_GPa": 115, "shear_modulus_GPa": 50.3, "young_modulus_GPa": 132, "poisson_ratio": 0.31, "elastically_stable": true, "elastic_constants_GPa": {"C11": 197, "C12": 79.9, "C13": 80.0, "C22": 260, "C23": 65.4, "C33": 154, "C44": 31.6, "C55": 78.4, "C66": 38.3, "C15": 20.0, "C25": -10.4, "C35": -6.3, "C46": -8.6}, "density_g_per_cm3": 4.56, "hydrostatic_bulk_modulus_GPa": 113, "bulk_modulus_bounds_GPa": [113, 118], "shear_modulus_bounds_GPa": [45.3, 55.3], "universal_anisotropy_index": 1.1, "bulk_over_shear_modulus": 2.3, "young_moduli_along_x_y_z_GPa": [138, 215, 115], "linear_compressibilities_along_x_y_z_per_TPa": [2.52, 1.98, 4.35], "longitudinal_sound_speed_km_per_s": 6.33, "transverse_sound_speed_km_per_s": 3.32, "mean_sound_speed_km_per_s": 3.72, "debye_temperature_K": 478, "minimum_lattice_thermal_conductivity_W_per_m_K": 1.3}, "measured": ["Measured on MgNb2O6 (magnocolumbite, Pbcn): density 4.99 g/cm³.", "Measured on MgNb2O6 (columbite, Pbcn): density 5.04 g/cm³."], "structure": {"cell": {"a": 9.84, "b": 3.745, "c": 6.686, "beta": 115.1}, "sites": [["Mg", "2a", 0, 0, 0], ["Nb", "4i", 0.1821, 0, 0.6464], ["O", "4i", 0.0164, 0, 0.7088], ["O", "4i", 0.3037, 0, 0.4318], ["O", "4i", 0.348, 0, 0.9039]], "relaxed_in": "r²SCAN", "starting_structure": "a calculated one from the Alexandria database"}, "ground_state": {"method": "r²SCAN", "program": "dft", "energy_above_hull_meV_per_atom": 73, "magnetic_order": "none"}, "notes_on_the_results": {"notes": ["The remaining notes are on the crystal's structure and ground state.", "The crystal lies 73 meV per atom above another structure of this formula, a measured one (COD 9012222) in space group Pbcn."]}, "run_times": {"this_property": ["r²SCAN relaxation in a fixed cell for the elastic constants, 9 runs (9 atoms, 192 k-points): from 7 s (5 steps) to 15 s (6 steps) on 16 vCPUs (AMD EPYC), summing to 91 s."]}}